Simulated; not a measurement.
{"series": "Capture at the (+3/+2) level of v_N in β-Si₃N₄, alone and with a neighbouring defect", "what_changes": "the neighbour", "about": "These values are gathered from the members' own records, and the series may have further members that aren't given here. A pair of members is compared in the methods that have both. The methods disagree on it if two put it in opposite orders, each by more than any stated margin, and it's otherwise too close to tell if one is within that margin. Signs are counted likewise. A percentage is null where the mean size is within the margin. Agreement between methods doesn't show that they're right.", "quantities": [{"quantity": "the level above the valence band, in eV", "methods_and_checks": ["DFT, in supercells of 120 to 224 sites, with the screened hybrid HSE06, r²SCAN with 1/ε∞ of exact exchange (DD-r²SCAN), the middle-range hybrid HISS and plain r²SCAN. Each has its own band edges and its own curves, along the line between the two charges' minima. A small v is a vacancy. HSE06's levels passed their lab check, missing 55 measured ones, mostly in Si, Ge and GaN, by 0.13 eV on average (10% of the gap), while HISS's and r²SCAN's failed it. HSE06's differences within a host missed by 0.14 eV, nearly their own mean size, its only three in oxides were about 0.4 eV too shallow, and no gate oxide or silicon nitride was checked."], "members": [{"member": "v_N", "note": "It lies on site 1 of N's 2 kinds (3 Si at a mean 1.73 Å in the crystal). +2 is never the stable charge.", "HSE06": 1.07, "DD-r²SCAN": 1.57, "HISS": 1.63, "r²SCAN": 0.3}, {"member": "C_Si–v_N", "note": "It lies on site 1 of N's 2 kinds (3 Si at a mean 1.73 Å in the crystal). +2 is never the stable charge. Its own record has further notes.", "HSE06": 1.24, "DD-r²SCAN": 1.74, "HISS": 1.8, "r²SCAN": 0.47}, {"member": "Si_N–v_N", "note": "It lies on site 1 of N's 2 kinds (3 Si at a mean 1.73 Å in the crystal) and site 2 of N's 2 kinds (3 Si at a mean 1.74 Å in the crystal). Its own record has further notes. It's outside the gap in r²SCAN.", "HSE06": 0.1, "DD-r²SCAN": 0.65, "r²SCAN": -0.37}, {"member": "Ge_Si–v_N", "note": "It lies on site 1 of N's 2 kinds (3 Si at a mean 1.73 Å in the crystal). +2 is never the stable charge. Its own record has further notes. It's outside the gap in r²SCAN.", "HSE06": 0.58, "DD-r²SCAN": 1.04, "HISS": 1.08, "r²SCAN": -0.18}, {"member": "Hf_Si–v_N", "note": "It lies on site 1 of N's 2 kinds (3 Si at a mean 1.73 Å in the crystal). +2 is never the stable charge. Its own record has further notes. It's outside the gap in r²SCAN.", "HSE06": 0.48, "DD-r²SCAN": 0.82, "HISS": 0.78, "r²SCAN": -0.23}]}, {"quantity": "the mean of the two charges' relaxation energies, in eV", "methods_and_checks": ["DFT, in supercells of 120 to 224 sites, with the screened hybrid HSE06, r²SCAN with 1/ε∞ of exact exchange (DD-r²SCAN), the middle-range hybrid HISS and plain r²SCAN. Each has its own band edges and its own curves, along the line between the two charges' minima. A small v is a vacancy. These missed their lab check: 20 in HSE06, mostly in GaN, were too large by 0.17 eV on average (53% of their mean), as an offset and not a factor, though changes within a host were good to 28%."], "members": [{"member": "v_N", "note": "It lies on site 1 of N's 2 kinds (3 Si at a mean 1.73 Å in the crystal). +2 is never the stable charge.", "HSE06": 1.91, "DD-r²SCAN": 1.9, "HISS": 1.96, "r²SCAN": 1.78}, {"member": "C_Si–v_N", "note": "It lies on site 1 of N's 2 kinds (3 Si at a mean 1.73 Å in the crystal). +2 is never the stable charge. Its own record has further notes. r²SCAN's rests on an extended curve.", "HSE06": 1.94, "DD-r²SCAN": 1.99, "r²SCAN": 1.86}, {"member": "Si_N–v_N", "note": "It lies on site 1 of N's 2 kinds (3 Si at a mean 1.73 Å in the crystal) and site 2 of N's 2 kinds (3 Si at a mean 1.74 Å in the crystal). Its own record has further notes. r²SCAN's rests on an extended curve.", "HSE06": 0.67, "DD-r²SCAN": 0.72, "HISS": 0.76, "r²SCAN": 0.6}, {"member": "Ge_Si–v_N", "note": "It lies on site 1 of N's 2 kinds (3 Si at a mean 1.73 Å in the crystal). +2 is never the stable charge. Its own record has further notes. r²SCAN's rests on an extended curve.", "HSE06": 1.94, "DD-r²SCAN": 1.97, "HISS": 2.01, "r²SCAN": 1.8}, {"member": "Hf_Si–v_N", "note": "It lies on site 1 of N's 2 kinds (3 Si at a mean 1.73 Å in the crystal). +2 is never the stable charge. Its own record has further notes. r²SCAN's rests on an extended curve.", "HSE06": 1.72, "DD-r²SCAN": 1.65, "HISS": 1.67, "r²SCAN": 1.56}]}, {"quantity": "the classical barrier to capturing an electron, in eV, where the level is in the gap and the curves give one under 2.5", "methods_and_checks": ["DFT, in supercells of 120 to 224 sites, with the screened hybrid HSE06, r²SCAN with 1/ε∞ of exact exchange (DD-r²SCAN), the middle-range hybrid HISS and plain r²SCAN. Each has its own band edges and its own curves, along the line between the two charges' minima. A small v is a vacancy. These missed their lab check: half of 16 in HSE06 were 0.12 to 2.3 eV where the measured activation energy is under 0.09, so a high one doesn't show that the real capture is slow."], "members": [{"member": "v_N", "note": "It lies on site 1 of N's 2 kinds (3 Si at a mean 1.73 Å in the crystal). +2 is never the stable charge. HSE06's, DD-r²SCAN's, HISS's and r²SCAN's rest on an extended curve."}, {"member": "C_Si–v_N", "note": "It lies on site 1 of N's 2 kinds (3 Si at a mean 1.73 Å in the crystal). +2 is never the stable charge. Its own record has further notes. HSE06's is 0.5 to 0.9, by where the extension begins. DD-r²SCAN's and HISS's rest on an extended curve."}, {"member": "Si_N–v_N", "note": "It lies on site 1 of N's 2 kinds (3 Si at a mean 1.73 Å in the crystal) and site 2 of N's 2 kinds (3 Si at a mean 1.74 Å in the crystal). Its own record has further notes. HSE06's is over 2.5."}, {"member": "Ge_Si–v_N", "note": "It lies on site 1 of N's 2 kinds (3 Si at a mean 1.73 Å in the crystal). +2 is never the stable charge. Its own record has further notes. HSE06's is 1.1 to 2.0, by where the extension begins."}, {"member": "Hf_Si–v_N", "note": "It lies on site 1 of N's 2 kinds (3 Si at a mean 1.73 Å in the crystal). +2 is never the stable charge. Its own record has further notes. HSE06's is over 2.5."}]}, {"quantity": "the classical barrier to capturing a hole, in eV, where the level is in the gap and the curves give one under 2.5", "methods_and_checks": ["DFT, in supercells of 120 to 224 sites, with the screened hybrid HSE06, r²SCAN with 1/ε∞ of exact exchange (DD-r²SCAN), the middle-range hybrid HISS and plain r²SCAN. Each has its own band edges and its own curves, along the line between the two charges' minima. A small v is a vacancy. These missed their lab check: half of 16 in HSE06 were 0.12 to 2.3 eV where the measured activation energy is under 0.09, so a high one doesn't show that the real capture is slow."], "members": [{"member": "v_N", "note": "It lies on site 1 of N's 2 kinds (3 Si at a mean 1.73 Å in the crystal). +2 is never the stable charge.", "HSE06": 0.09, "DD-r²SCAN": 0.01, "HISS": 0.01}, {"member": "C_Si–v_N", "note": "It lies on site 1 of N's 2 kinds (3 Si at a mean 1.73 Å in the crystal). +2 is never the stable charge. Its own record has further notes.", "HSE06": 0.09, "DD-r²SCAN": 0.01, "HISS": 0.01}, {"member": "Si_N–v_N", "note": "It lies on site 1 of N's 2 kinds (3 Si at a mean 1.73 Å in the crystal) and site 2 of N's 2 kinds (3 Si at a mean 1.74 Å in the crystal). Its own record has further notes.", "DD-r²SCAN": 0.0, "HISS": 0.02}, {"member": "Ge_Si–v_N", "note": "It lies on site 1 of N's 2 kinds (3 Si at a mean 1.73 Å in the crystal). +2 is never the stable charge. Its own record has further notes.", "DD-r²SCAN": 0.08, "HISS": 0.09}, {"member": "Hf_Si–v_N", "note": "It lies on site 1 of N's 2 kinds (3 Si at a mean 1.73 Å in the crystal). +2 is never the stable charge. Its own record has further notes."}]}]}